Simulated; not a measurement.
{"formula": "Pd3AgZn", "space_group": "C2/m", "property": "Bader charges", "method": {"name": "r²SCAN, with Bader's analysis of the density", "program": "our DFT code", "known_error": "In our tests on over 100 crystals, our DFT code's and VASP's mean charges of an element differed by 0.01 e in the median, and by about 0.3 e at most, in perchlorates, where our DFT code's match a calculation with all the electrons."}, "notes": ["Sites are numbered by element in the order of the structure's list, and are given only where an element's atoms differ by 0.05 e or more.", "A Bader charge is not an oxidation state: in a salt it's usually smaller, and in an alloy it also counts how the atoms share the space.", "Our own script averages the atoms' charges, and gives any maximum of the density on a bond between two like atoms of a non-metal or metalloid to those atoms.", "Electrons between the atoms, as in an electride, count as an atom's unless the density has a maximum there."], "structure": {"cell": {"a": 14.809, "b": 2.89, "c": 7.236, "beta": 104.23}, "sites": [["Pd", "4i", -0.001, 0, 0.2879], ["Pd", "4i", 0.1935, 0, 0.3569], ["Pd", "4i", 0.2005, 0, 0.8397], ["Ag", "4i", 0.404, 0, 0.9554], ["Zn", "4i", 0.3914, 0, 0.4428]], "relaxed_in": "r²SCAN", "starting_structure": "a calculated one from the Alexandria database"}, "values": {"mean_charges_e": {"Pd": -0.22, "Ag": 0.11, "Zn": 0.53}, "charges_of_unlike_sites_e": {"Pd1": -0.27, "Pd2": -0.19, "Pd3": -0.19}, "mean_basin_volumes_Å3": {"Pd": 16.2, "Ag": 15.8, "Zn": 10.8}}, "ground_state": {"method": "r²SCAN", "program": "our DFT code", "energy_above_hull_meV_per_atom": 16, "magnetic_order": "none"}, "run_times": {"this_property": ["Our DFT code, r²SCAN single point with Bader charges (10 atoms, 648 k-points): 21 s on 16 vCPUs (AMD EPYC)."]}}